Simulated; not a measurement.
{"formula": "CaGa2O4", "space_group": "Pna2_1", "property": "point defect", "of": {"defect": "F on O's site", "site": ["O", "4a", 0.0921, 0.1338, 0.5157]}, "method": {"name": "r²SCAN supercell at one k-point, searched from several starting structures in PBEsol, corrected for its size, and set against HSE06's band edges", "program": "VASP 6.6.1, with our DFT code for the band edges and the permittivity, and pydefect 0.10.1 for the correction", "known_error": "Twenty donors' levels were 0.15 eV from measured ones on average, but the seven deeper than 0.1 eV were 0.4 off and the worst 1.4; formation energies were 0.5 eV off for Schottky and Frenkel pairs, nearly all in halides, and a like calculation of neutral oxygen vacancies was 0.8 eV off."}, "notes": ["The remaining notes are on the crystal's structure and ground state.", "The gap in r²SCAN is typically 20 to 30% too narrow, by our tests."], "caution": "Some of these results are doubtful; see the notes after them.", "structure": {"cell": {"a": 10.329, "b": 7.727, "c": 9.133}, "sites": [["Ca", "4a", 0.1144, 0.0027, 0], ["Ca", "4a", 0.1796, 0.4933, 0.0482], ["Ga", "4a", 0.094, 0.6853, 0.6717], ["Ga", "4a", 0.1166, 0.2838, 0.6729], ["Ga", "4a", 0.129, 0.6917, 0.3448], ["Ga", "4a", 0.1517, 0.2399, 0.3458], ["O", "4a", 0.0314, 0.4764, 0.6081], ["O", "4a", 0.0423, 0.2404, 0.8529], ["O", "4a", 0.047, 0.1729, 0.1944], ["O", "4a", 0.0921, 0.1338, 0.5157], ["O", "4a", 0.1798, 0.6578, 0.8443], ["O", "4a", 0.1974, 0.4706, 0.3193], ["O", "4a", 0.2058, 0.7455, 0.5223], ["O", "4a", 0.2037, 0.7946, 0.1789]], "relaxed_in": "r²SCAN", "starting_structure": "a measured one from the Crystallography Open Database"}, "values": {"host_band_gap_eV": 4.87, "stable_charges": null, "transition_levels": [{"charges": "+1/0", "above_valence_band_eV": null, "below_conduction_band_eV": null}, {"charges": "0/-1", "above_valence_band_eV": null, "below_conduction_band_eV": null}], "formation_energy_with_fermi_level_at_valence_band_top_eV": {"+1": -2.33, "0": null, "-1": 6.06}, "formation_energy_with_fermi_level_in_mid_gap_eV": 0.1, "growth_for_these_energies": {"favours_the_defect": "most", "chemical_potentials_from_elements_at_0_K_eV": {"F": -4.68, "O": -3.38}, "in_equilibrium_with": ["solid CaF₂ from the Materials Project", "solid GaO from our own calculations"]}, "unpaired_electrons": {"+1": 0, "0": 1, "-1": 0}}, "ground_state": {"method": "r²SCAN", "program": "our DFT code", "energy_above_hull_meV_per_atom": 0, "magnetic_order": "none"}, "notes_on_the_results": {"notes": ["Charges from +1 to −1 were calculated, in a supercell of 112 atoms whose images lie 12.0 Å apart. There, at one mean-value k-point, away from Γ, VASP relaxed twelve defect structures with PBEsol, and then, with r²SCAN, the best at each charge that the defect held. A relaxation stops, often at its first step in the second functional, once it is predicted to gain under 4 meV more in the first or 8 meV in the second, and that gain is counted. One that runs out of steps may have up to 50 meV left. The size correction (after Kumagai and Oba) uses a static permittivity of 10.7 to 12.6 by axis. Of three sites it is on the one that is lowest at a charge of +1, by 0.02 and 0.11 eV in PBEsol. Its other charges were started only there, and on another site its levels may differ. Of the eight sites that O has, only three were calculated.", "Aligned by the mean electrostatic potential, HSE06's valence-band top lies 0.78 eV below r²SCAN's, and its conduction-band bottom 0.34 eV above r²SCAN's, whose gap is 3.75 eV with the supercell's settings. Unless it is said below, a deep level stays put while those edges move, so its depth changes by that edge's shift.", "The charges' crossing (+1/−1) lies 4.20 eV above the valence-band top.", "At a charge of +1, it has 2 Ga at 1.91 to 2.43 Å and 2 Ca at 2.49 to 2.68 Å, where O had 2 Ga at 1.86 Å and 2 Ca at 2.38 to 2.61 Å. At a charge of −1, it has 1 Ga at 2.03 Å and 2 Ca at 2.38 Å, where O had 2 Ga at 1.86 Å and 2 Ca at 2.38 to 2.61 Å (of which 1 Ga is now 2.87 Å away), and lies 1.0 Å off the site. At a charge of 0 the defect has the localised electron. 44% of its orbital is on one Ga, with 36% in all on four O nearby. The Ga's 3 bonds to O, of 1.83 Å, lengthen by 0.06 Å, and its bond to F, of 1.91 Å, lengthens by 0.83 Å. The Ga moves 0.21 Å relative to those neighbours.", "The following capture's numbers are only for information, and aren't settled, since the energy of one of its two charges isn't. At a charge of 0 the defect can capture a hole from the valence-band top, which frees 4.06 eV. The atoms then move, by 7.4 amu^½ Å in mass-weighted distance, and give 1.99 eV to phonons, so the emission peaks at 2.07 eV. Of that relaxation, 0.38 eV is the correction for the cell's size, mostly for the ions' polarisation beyond it. The motion and its forces are only those within the cell. By the forces that set off that motion, the phonons' mean energy is 42 meV, and so the Huang–Rhys factor is 47. That makes the band 0.68 eV wide at half its height in the cold, and 0.83 eV at 300 K. The two states' parabolas cross 0.54 eV up, which is the classical barrier to capture without light. Any error in HSE06's gap passes into these energies.", "At a charge of 0 the electron is loosely trapped. In our tests such ones came out up to 1.1 eV deeper than in HSE06, so that charge's energy and levels aren't settled.", "These numbers aren't settled, and are only for information. The charges that came out stable are +1, 0 and −1. With the Fermi level at the valence-band top, the formation energy came out at 1.72 eV at a charge of 0. A localised carrier's energy is from an orbital of the distorted cell without it, and moves with its band edge from r²SCAN to HSE06. Counted from the valence-band top, the runs put the level (+1/0) at 4.06 eV and the level (0/−1) at 4.33 eV.", "F₂ and O₂ are taken as no richer than at 1000 K and 1 bar, and all else is at 0 K. With the Fermi level less than 2.33 eV above the valence-band top its energy is below zero, so it would form until it had pushed the Fermi level back.", "Only the nearest neighbours are listed, so longer bonds may be left out. HSE06 often makes so wide a gap too narrow, by a few tenths of an eV or, in the widest, by over 2 eV, so levels may lie further from one edge or both than is given, and one just inside the true gap may be missed. The edges' error also passes into the formation energies of charged states, and of those with a shallow or localised carrier."]}, "run_times": {"this_property": ["Our DFT code, r²SCAN single point (56 atoms, 3×3×3 k-mesh): 32 s on 4 vCPUs (AMD EPYC 9R05).", "Our DFT code, HSE06 single point (56 atoms, 8 k-points): 94 s on 32 vCPUs (AMD EPYC).", "Our DFT code, r²SCAN single point with band energies (56 atoms, 36 k-points, bands at 4 k-points): 30 s on 16 vCPUs (Intel Xeon).", "Our DFT code, r²SCAN DFPT Γ-point phonons, permittivity and Born charges with their ground state (56 atoms, 3×3×3 k-mesh, further k-points of its own for the field's response): 15 min on 16 vCPUs (Intel Xeon).", "pydefect, finite-size charge corrections, 14 runs: 2 to 6 s each on 4 vCPUs, summing to 37 s.", "Its runs, timed or not, include those on the perfect crystal, and any on an element, but not those behind its hull of competing phases."]}}